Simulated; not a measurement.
{"formula": "RbBaF6", "space_group": "Pm-3", "property": "orbital make-up of the electronic states", "method": {"name": "r²SCAN, with Löwdin's projections of the states", "program": "our DFT code", "known_error": "In our tests on 61 crystals, our DFT code and VASP agreed within 0.05 eV on a centre and 1 point on a share nine times in ten, but another choice of orbitals often changes a share by 10 to 60% of itself, and typically moves a centre by 0.1 eV, or by 0.3 for an early metal's d and 0.7 for a metal's p."}, "notes": ["Our DFT code projects the states on free atoms' orbitals, made orthogonal by Löwdin's method, and our own script averages over energy, so counts and shares are approximate.", "A shell's centre is the mean energy of the middle 80% of its filled states, over all its element's atoms, and its marks are the means around their 10% and 90% points. Its count includes its share of the bonds, so a formally empty shell has one too.", "What a shell has below the lowest energy that is counted, as in the 2s bands of N, O and F, is left out, so its count can be short.", "Energies are from the valence-band top, and states are counted down to −12 eV, or −17 for Rb 4p and Ba 5p. A shell may have gaps between its marks, so its centre is a mean and needn't be a level. Weight in a distant band can pull a mark far out, and the centre too.", "The shares of the highest filled and the lowest empty state are means over any states that are degenerate with them. Those within 0.3 eV can differ, since a flatter band nearby can outweigh that state.", "The rest of the states lies in shells that aren't named, such as most elements' outer s, or in no orbital, as between the atoms. Most metals' empty p shells aren't projected on, so their neighbours' counts and shares take in part of that weight.", "The empty d shell of Ba is projected on for the shares, and not for the counts.", "The d shell of Ba is wide enough to take in part of the neighbours' states, so its weight in the filled states can be too high.", "These states are calculated without spin–orbit coupling, which would split Ba 5p and Rb 4p.", "The remaining notes are on the crystal's structure and ground state.", "Where the moments lie on non-metals, the gap in r²SCAN can be far narrower than a hybrid functional's.", "r²SCAN can choose the wrong magnetic order, or give one to a crystal that really has none."], "values": {"filled_shells": {"Rb 4p": {"electrons_per_atom": 6.0, "centre_eV": -6.23, "lower_mark_eV": -6.3, "upper_mark_eV": -6.1}, "Ba 5p": {"electrons_per_atom": 5.9, "centre_eV": -7.69, "lower_mark_eV": -7.9, "upper_mark_eV": -5.8}, "F 2p": {"electrons_per_atom": 5.4, "centre_eV": -1.02, "lower_mark_eV": -2.8, "upper_mark_eV": -0.3}}, "shares_within_0.3_eV_of_the_valence_band_top_percent": {"F 2p": 99, "the rest": 1}, "shares_within_0.3_eV_of_the_conduction_band_bottom_percent": {"F 2p": 98, "the rest": 2}, "shares_of_the_highest_filled_state_percent": {"F 2p": 99, "the rest": 1}, "shares_of_the_lowest_empty_state_percent": {"F 2p": 97, "the rest": 3}}, "structure": {"cell": {"a": 5.133}, "sites": [["Rb", "1a", 0, 0, 0], ["Ba", "1b", 0.5, 0.5, 0.5], ["F", "6f", 0.3087, 0, 0.5]], "relaxed_in": "r²SCAN", "starting_structure": "a calculated one from the Alexandria database"}, "ground_state": {"method": "r²SCAN", "program": "our DFT code", "energy_above_hull_meV_per_atom": 0, "magnetic_order": "antiferromagnetic"}, "notes_on_the_results": {"notes": ["The highest energy at which Rb 4p holds most of the states is −6.17 eV, and the next band begins 2.45 eV above that. The highest energy at which Ba 5p holds most of the states is −7.42 eV, and the next band begins 1.10 eV above that."]}, "run_times": {"this_property": ["Our DFT code, r²SCAN single point with density of states, 2 runs (16 atoms, 5×5×5 k-mesh, 10×10×10 k-mesh for the density of states, spin-polarised): 36 s each on 16 vCPUs (Intel Xeon).", "Of these, the runs added for the analysis of the shells (methods run: r²SCAN) used 9.6 vCPU-minutes.", "Of these, the runs added for the analysis of the band edges (methods run: r²SCAN) used 9.6 vCPU-minutes.", "A calculation may also rest on runs that weren't added for it."]}}